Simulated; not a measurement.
{"formula": "VCrZn4", "space_group": "F-43m", "property": "Bader charges", "method": {"name": "r²SCAN, with Bader's analysis of the density", "program": "our DFT code", "known_error": "In our tests on over 100 crystals, our DFT code's and VASP's mean charges of an element differed by 0.01 e in the median, and by about 0.3 e at most, in perchlorates, where our DFT code's match a calculation with all the electrons."}, "notes": ["A Bader charge is not an oxidation state: in a salt it's usually smaller, and in an alloy it also counts how the atoms share the space.", "Our own script averages the atoms' charges, and gives any maximum of the density on a bond between two like atoms of a non-metal or metalloid to those atoms.", "Electrons between the atoms, as in an electride, count as an atom's unless the density has a maximum there.", "The remaining notes are on the crystal's structure and ground state.", "r²SCAN puts the magnetic metals Cr, Fe and Co too low in energy beside many of their compounds, so one that has been made can seem unstable, most of all where that element is among its competing phases.", "r²SCAN can give a metal moments that are too large, or that the real one lacks, and can choose the wrong order."], "values": {"mean_charges_e": {"V": 0.8, "Cr": 0.49, "Zn": -0.32}, "mean_basin_volumes_Å3": {"V": 13.3, "Cr": 14.1, "Zn": 14.3}}, "structure": {"cell": {"a": 6.975}, "sites": [["V", "4a", 0, 0, 0], ["Cr", "4c", 0.25, 0.25, 0.25], ["Zn", "16e", 0.625, 0.625, 0.625]], "relaxed_in": "r²SCAN", "starting_structure": "a calculated one from the Alexandria database"}, "ground_state": {"method": "r²SCAN", "program": "our DFT code", "energy_above_hull_meV_per_atom": 16, "magnetic_order": "ferrimagnetic"}, "run_times": {"this_property": ["Our DFT code, r²SCAN single point with Bader charges (6 atoms, 1,024 k-points, spin-polarised): 44 s on 4 vCPUs (Intel Xeon)."]}}